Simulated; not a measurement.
{"series": "Films of Ru(0001) between two crystals of Mo(110)", "what_changes": "the film's thickness", "about": "These values are gathered from the members' own records, and the series may have further members that aren't given here. A pair of members is compared in the methods that have both. The methods disagree on it if two put it in opposite orders, each by more than any stated margin, and it's otherwise too close to tell if one is within that margin. Signs are counted likewise. A percentage is null where the mean size is within the margin. Agreement between methods doesn't show that they're right.", "quantities": [{"quantity": "the specific resistance at 300 K, in fΩ m²", "methods_and_checks": ["Landauer transmission at zero bias between perfect leads, by plane-wave DFT, with every method on one structure. The value is 1/G − (1/G₁ + 1/G₂)/2, where G₁ and G₂ are the ballistic conductances of the two leads alone. This method missed its lab check. On sharp joins of 27 pairs of elemental metals, the main method differed from the resistances measured in cold, mostly sputtered multilayers by a factor of 1.8 on average, with 16 too high, and several off by over threefold. A magnet counted by a quarter of the sum of its two spins' resistances. Without the 4 pairs that mix most in those samples the mean factor was 1.6. Where two pairs' measurements differ by over 75%, it ordered them rightly 83% of the time. Through a layer of h-BN it was many orders of magnitude under the one measurement, whose transferred sheet may not have been in clean contact. We found no usable measurement for a conducting liner, a residue or a compound's join."], "members": [{"member": "1 atomic plane of Ru(0001)", "note": "14:15:14 cells of Mo:Ru:Mo, with their closest rows 11° apart and strains of up to 1.8%. The Ru is partly rebuilt, with its atoms 0.6 Å from its crystal's sites on average, and up to 1.0 Å.", "r²SCAN": 0.765, "PBEsol": 0.73, "LAK": 0.819}, {"member": "2 atomic planes of Ru(0001)", "note": "14:15:14 cells of Mo:Ru:Mo, with their closest rows 11° apart and strains of up to 1.8%. The Ru is partly rebuilt, with its atoms 0.7 Å from its crystal's sites on average, and up to 0.9 Å.", "r²SCAN": 1.12, "PBEsol": 1.08, "LAK": 1.19}, {"member": "4 atomic planes of Ru(0001)", "note": "14:15:14 cells of Mo:Ru:Mo, with their closest rows 11° apart and strains of up to 1.8%.", "r²SCAN": 1.35, "PBEsol": 1.31, "LAK": 1.41}, {"member": "7 atomic planes of Ru(0001)", "note": "14:15:14 cells of Mo:Ru:Mo, with their closest rows 11° apart and strains of up to 1.8%.", "r²SCAN": 1.48, "PBEsol": 1.44, "LAK": 1.54}], "agreement": {"margin": 0.02, "all methods": {"on_each_member's_sign": {"agree": 4, "disagree": 0}, "on_each_pair's_order": {"agree": 6, "disagree": 0}}, "PBEsol against r²SCAN": {"on_each_member's_sign": {"agree": 4, "disagree": 0}, "on_each_pair's_order": {"agree": 6, "disagree": 0}, "mean_difference": -0.0388, "mean_absolute_difference_as_percent_of_the_mean_size": 3.3, "mean_absolute_difference_in_changes_between_members_as_percent_of_their_mean_size": 0.6}, "LAK against r²SCAN": {"on_each_member's_sign": {"agree": 4, "disagree": 0}, "on_each_pair's_order": {"agree": 6, "disagree": 0}, "mean_difference": 0.061, "mean_absolute_difference_as_percent_of_the_mean_size": 5.2, "mean_absolute_difference_in_changes_between_members_as_percent_of_their_mean_size": 2.0}}}, {"quantity": "the work of adhesion (the least, where several interfaces were parted), in J/m²", "methods_and_checks": ["Plane-wave DFT, at 0 K, with the other methods as single points. Works of adhesion missed our lab check, on 12 similar pairs, nearly all with Cu. Clean cells at 0 K differed from the measurements, most of which were made hot, by 99% of their size on average (10 too high)."], "members": [{"member": "1 atomic plane of Ru(0001)", "note": "14:15:14 cells of Mo:Ru:Mo, with their closest rows 11° apart and strains of up to 1.8%. The Ru is partly rebuilt, with its atoms 0.6 Å from its crystal's sites on average, and up to 1.0 Å.", "r²SCAN": 4.9, "PBEsol": 5.22, "RPBE": 4.16}, {"member": "2 atomic planes of Ru(0001)", "note": "14:15:14 cells of Mo:Ru:Mo, with their closest rows 11° apart and strains of up to 1.8%. The Ru is partly rebuilt, with its atoms 0.7 Å from its crystal's sites on average, and up to 0.9 Å.", "r²SCAN": 5.41, "PBEsol": 5.69, "RPBE": 4.63}, {"member": "4 atomic planes of Ru(0001)", "note": "14:15:14 cells of Mo:Ru:Mo, with their closest rows 11° apart and strains of up to 1.8%.", "r²SCAN": 4.96, "PBEsol": 5.24, "RPBE": 4.23}, {"member": "7 atomic planes of Ru(0001)", "note": "14:15:14 cells of Mo:Ru:Mo, with their closest rows 11° apart and strains of up to 1.8%.", "r²SCAN": 4.96, "PBEsol": 5.24, "RPBE": 4.23}], "agreement": {"margin": 0.05, "all methods": {"on_each_member's_sign": {"agree": 4, "disagree": 0}, "on_each_pair's_order": {"agree": 3, "disagree": 0, "too_close_to_tell": 3}}, "PBEsol against r²SCAN": {"on_each_member's_sign": {"agree": 4, "disagree": 0}, "on_each_pair's_order": {"agree": 3, "disagree": 0, "too_close_to_tell": 3}, "mean_difference": 0.29, "mean_absolute_difference_as_percent_of_the_mean_size": 5.7, "mean_absolute_difference_in_changes_between_members_as_percent_of_their_mean_size": 7.8}, "RPBE against r²SCAN": {"on_each_member's_sign": {"agree": 4, "disagree": 0}, "on_each_pair's_order": {"agree": 5, "disagree": 0, "too_close_to_tell": 1}, "mean_difference": -0.745, "mean_absolute_difference_as_percent_of_the_mean_size": 14.7, "mean_absolute_difference_in_changes_between_members_as_percent_of_their_mean_size": 10.5}}}]}